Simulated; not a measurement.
{"formula": "CuSn2TeS3", "space_group": "R-3m", "property": "relaxed structure and formation energy", "method": {"name": "r²SCAN+rVV10", "program": "dft", "known_error": "On compounds with a large volume per atom in our tests, it missed measured formation enthalpies by 0.06 eV per atom and volumes by 1.7% on average. Its competing phases and elements may have used any of our builds. Put on one zero, their energies agreed within 0.13 meV per atom in nine of ten, but about one magnetic run in fifty ended in another state."}, "notes": ["A learned potential took the relaxation's first steps, and DFT finished it. No distortion of lower symmetry was looked for, except any that an order of spins or orbitals brings, so the crystal may be unstable against one.", "The values with spin–orbit coupling rest on a further run, with no atom moved. All the others leave it out.", "The hull is built from a list of measured and predicted phases of these elements, in the same method. Most of those were relaxed by a learned potential and then loosely by DFT, which in a few left the potential's cell as it was.", "In our tests the cohesive energies of 22 transition metals missed by 0.4 eV per atom on average, and a compound carries its elements' errors in proportion.", "A label such as Sn1 counts that element's sites, in the structure's order.", "The formation energy is relative to fcc Cu, grey Sn, trigonal Te and orthorhombic S₈.", "Our list of phases has no other structure of this formula, so none was compared.", "r²SCAN+rVV10 puts Cu's and Ag's filled d levels too high, so such a compound's gap is typically 0.6 to 1.1 eV too narrow, and can close."], "caution": "Some of these results are doubtful; see the notes after them.", "values": {"formation_energy_eV_per_atom": -0.372, "energy_above_hull_meV_per_atom": 51, "cohesive_energy_eV_per_atom": 3.63, "band_gap_eV": 0.17, "gap_is_direct": false, "least_direct_gap_eV": 0.58, "density_g_per_cm3": 5.17, "volume_Å3_per_atom": 24.1, "magnetic_order": "none", "formation_energy_with_spin_orbit_eV_per_atom": -0.365, "band_gap_with_spin_orbit_eV": 0.16, "least_direct_gap_with_spin_orbit_eV": 0.57, "dimensions_of_bonding": 3, "is_polar": false, "nearest_neighbours_Å": {"Cu–S": 2.25, "Sn–S": 2.6, "Sn–Te": 2.9}, "neighbours": {"Cu": "3 S at 2.25 Å, 1 Cu at 2.69 Å and 1 Te at 3.51 Å [CuS₃ trigonal plane; 3 more S at 3.57 Å]", "Sn1": "6 S at 2.89 Å [SnS₆ octahedron, angles 80 to 100°]", "Sn2": "4 S at 2.60 Å and 2 Te at 2.90 Å [SnS₄Te₂ octahedron]", "Te": "3 Sn at 2.90 Å and 1 Cu at 3.51 Å", "S": "1 Cu at 2.25 Å and 3 Sn (2 at 2.60 and 1 at 2.89 Å)"}, "shortest_distances_of_other_pairs_Å": {"Sn–Sn": 3.8}, "lowest_mixture_of_other_formulas": [{"formula": "Cu3SnS4", "space_group": "I-42m", "share_of_atoms": 0.381, "formation_energy_eV_per_atom": -0.438, "structure_is_from": "Alexandria"}, {"formula": "SnS2", "space_group": "P-3m1", "share_of_atoms": 0.314, "formation_energy_eV_per_atom": -0.521, "structure_is_from": "the Materials Project"}, {"formula": "Sn4Te5", "space_group": "P-3m1", "share_of_atoms": 0.257, "formation_energy_eV_per_atom": -0.26, "structure_is_by_analogy": true}, {"formula": "Sn2S3", "space_group": "Pnma", "share_of_atoms": 0.048, "formation_energy_eV_per_atom": -0.523, "structure_is_from": "the Materials Project"}], "energy_above_that_mixture_meV_per_atom": 51}, "structure": {"cell": {"a": 7.6, "c": 20.233}, "sites": [["Cu", "6c", 0, 0, 0.4336], ["Sn", "3a", 0, 0, 0], ["Sn", "9d", 0.5, 0, 0.5], ["Te", "6c", 0, 0, 0.2602], ["S", "18h", 0.1628, 0.8372, 0.0962]], "relaxed_in": "r²SCAN+rVV10", "before_relaxation": {"source": "a calculated one from the Alexandria database", "space_group": "R-3m", "cell": {"a": 7.68, "c": 20.812}, "sites": [["Cu", "6c", 0, 0, 0.434], ["Sn", "3a", 0, 0, 0], ["Sn", "9d", 0.5, 0, 0.5], ["Te", "6c", 0, 0, 0.2577], ["S", "18h", 0.1625, 0.8375, 0.0967]]}}, "notes_on_the_results": {"notes": ["With a gap as narrow as this crystal's, r²SCAN+rVV10 can put the wrong valley lowest, as it does in Ge.", "Through its 1 Te and 3 S, Cu shares corners with 12 Sn. Through its 6 S, Sn1 shares edges with 6 Sn, and corners with 6 Cu. Through its 2 Te and 4 S, Sn2 shares edges with 6 Sn, and corners with 6 Cu.", "No moments survive from a start with parallel spins.", "The band gap is indirect, from a point near k = (0.19, 0.14, 1.45) to a point near k = (0.01, 0.1, 0.05). The least direct gap lies at the zone-boundary point k = (0, 0, 1.5). Here k is in the reciprocal axes of the conventional cell."]}, "run_times": {"relaxation_and_ground_state": ["The learned potential PET-MAD, first guess at the structure, which DFT may not use (14 atoms): 12 s on 4 vCPUs (AMD EPYC).", "r²SCAN+rVV10 single point, 5 runs (14 atoms): from 11 s (50 k-points, light settings) to 17 s (128 k-points) on 4 vCPUs (AMD EPYC), summing to 67 s.", "r²SCAN+rVV10 relaxation, 2 runs (14 atoms): 8 s (5×5×5 k-mesh, 2 steps) and 9 s (4×4×4 k-mesh, 6 steps) on 16 vCPUs (AMD EPYC).", "r²SCAN+rVV10 single point with band energies, 3 runs (14 atoms, 4×4×4 k-mesh): from 10 s (bands at 40 k-points) to 11 s (bands at 61 k-points) on 16 vCPUs (AMD EPYC), summing to 31 s.", "r²SCAN+rVV10 single point with band energies (14 atoms, 4×4×4 k-mesh, bands at 15 k-points): 14 s on 4 vCPUs (AMD EPYC).", "r²SCAN+rVV10+SOC single point with band energies (14 atoms, 50 k-points, bands at 11 k-points): 20 s on 16 vCPUs (AMD EPYC).", "Together these used 24 vCPU-minutes."]}}